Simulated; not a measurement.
{"formula": "KAgTeF6", "space_group": "P3", "property": "Bader charges", "method": {"name": "r²SCAN, with Bader's analysis of the density", "program": "our DFT code", "known_error": "In our tests on over 100 crystals, our DFT code's and VASP's mean charges of an element differed by 0.01 e in the median, and by about 0.3 e at most, in perchlorates, where our DFT code's match a calculation with all the electrons."}, "notes": ["A Bader charge is not an oxidation state: in a salt it's usually smaller, and in an alloy it also counts how the atoms share the space.", "Our own script averages the atoms' charges, and gives any maximum of the density on a bond between two like atoms of a non-metal or metalloid to those atoms.", "The values leave out spin–orbit coupling.", "The remaining notes are on the crystal's structure and ground state.", "r²SCAN puts Cu's and Ag's filled d levels too high, so such a compound's gap is typically 1 to 2 eV too narrow, and can close.", "With spin–orbit coupling a gap in r²SCAN is usually too narrow, so it needn't be nearer the real one than the gap without."], "values": {"mean_charges_e": {"K": 0.91, "Ag": 0.78, "Te": 2.76, "F": -0.74}, "mean_basin_volumes_Å3": {"K": 18.2, "Ag": 22.7, "Te": 13.9, "F": 14.2}}, "structure": {"cell": {"a": 6.267, "c": 4.123}, "sites": [["K", "1a", 0, 0, 0], ["Ag", "1b", "1/3", "2/3", 0.4926], ["Te", "1c", "2/3", "1/3", 0.3958], ["F", "3d", 0.3031, 0.0188, 0.5145], ["F", "3d", 0.4561, 0.3773, 0.0867]], "relaxed_in": "r²SCAN", "starting_structure": "a calculated one from the Alexandria database"}, "ground_state": {"method": "r²SCAN", "program": "our DFT code", "energy_above_hull_meV_per_atom": 49, "magnetic_order": "none"}, "run_times": {"this_property": ["Our DFT code, r²SCAN single point with Bader charges (9 atoms, 252 k-points): 26 s on 4 vCPUs (Intel Xeon)."]}}